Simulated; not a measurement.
{"material": "amorphous HfAl₂O₅", "defect": "F in place of O", "method": "These results are calculated by density functional theory, in the hybrid HSE06 unless a key names another functional. The film is modelled by 6 periodic cells, with no surface, which were chosen from 8 for a low energy and a wide gap. First the learned potential PET-MAD-S 1.6 quenched them from the melt at about 70 K/ps, with springs to keep hot anions from pairing. r²SCAN then aged each by keeping whichever of over 100 local disturbances lowered it, and r²SCAN+rVV10 relaxed it to zero stress. Plain r²SCAN then relaxed its atoms once more. Each site is a random O atom of a cell. The film only relaxes about the defect, and isn't melted or annealed with it, so an impurity that was there during growth may be bonded otherwise. Our plane-wave PAW DFT code relaxed each charge at fixed volume and spin, first in r²SCAN (500 eV) from distorted starts and from the neighbouring charges' structures, and then in HSE06 (450 eV) from the best of those, at the k-point (¼, ¼, ¼), with Γ too for the band edges. Spin–orbit coupling and zero-point motion are left out. Charged cells have Kumagai and Oba's correction, and vertical levels that of Gake et al., both in our own code, with the film's dielectric constants from perturbation theory in r²SCAN, at Γ in one to three of its cells.", "known_error": "In our tests, mostly on vacancies, H and main-group guests in oxides and nitrides, a site's thermodynamic level in HSE06 moved by 0.05 eV in VASP at the same structures (root mean square), by 0.2 in a cell four times as large, and by 0.2 with 60% more starts, which moved a mean of six sites by 0.1. Most hardly moved, and a few by 1 eV or more. Those starts moved HSE06's vertical levels by 0.4 eV, and formation energies in both HSE06 and r²SCAN by 0.2, apart from two sites in Si₃N₄. Where we compared them, HSE06's gaps of such cells lay from about 1.5 eV under measured ones (SiO₂ and AlN) to about 1 over (Nb₂O₅), so whether a level near an edge is in a real film's gap isn't settled.", "check_against_measurements": "In HSE06, eleven vertical levels in amorphous oxides were 0.9 eV from measured absorption, photoemission and detrapping energies (root mean square), which misses our bar of 0.6, though an absorption also has the attraction that these leave out. The error in a change was 1.2 eV, against 2.1 for predicting none. HSE06's thermodynamic levels in two silicate glasses failed against redox potentials in melts: under 80% of pairs were in order, and changes were worse than predicting none. A melt compensates each charge and these cells don't, and the errors follow the defect's charge, by about 1 eV for each unit.", "definitions": "A level is the Fermi level at which two relaxed charges are equal in energy, whatever barrier lies between them. A vertical level keeps the atoms of its first charge, and has no attraction between electron and hole. Each method's edges are its own highest filled and lowest empty levels of the same cell with nothing added. They can be tail states, and they and the film's own traps can lie on the miscoordinated atoms that a fast quench leaves. U is the level at which a charge gains an electron less that at which it loses one. It is given only at sites where every carrier is on or beside the defect, so its mean needn't be the difference of the mean levels. A carrier counts as spread if under about half of it lies in a sphere of 15 atoms' volume. So small a cell can't hold a shallow, hydrogen-like state. A state with no unpaired electron is spin-restricted. Each method has its own state of each charge, which is the lowest that it found, except that one with a spread carrier has to be 0.7 eV lower to count, and one with a carrier trapped elsewhere 0.5 eV. Charges that weren't tried can be lower, as the film itself can trap further carriers. A bond is any contact within 0.45 Å of the covalent radii's sum that no third atom bridges at over 80°. Formation energies have the Fermi level at the method's own valence edge, and exchange atoms with F₂ molecules and O₂ molecules. They leave out what the glass itself gained, where undoing the defect shows a gain. An atom's spin or share is that in its Voronoi cell.", "charges_tried": ["+1", "0", "−1"], "site": "3 of 6", "place_angstrom": [8.76, 10.03, 0.68], "bonds_of_the_O_that_was_there_in_r2scan": "Al at 1.78, Hf at 2.04, Hf at 2.22 Å", "the_host_cells_atoms_by_number_of_bonds_in_r2scan": {"Al": {"4": 9, "5": 15, "6": 4}, "Hf": {"6": 4, "7": 8, "8": 2}, "O": {"2": 1, "3": 47, "4": 22}}, "structure_before_relaxing_made_from_the_r2scan_host": {"lattice_angstrom": [[10.481, 0.263, -0.038], [0.264, 10.59, -0.136], [-0.039, -0.135, 10.837]], "positions_angstrom": {"Al1": [2.54, 3.18, 4.39], "Al2": [7.61, 3.88, 3.61], "Al3": [4.09, 4.8, 6.17], "Al4": [2.14, 8.14, 10.09], "Al5": [4.67, 5.15, 3.28], "Al6": [9.76, 1.92, 10.57], "Al7": [1.59, 0.49, 8.94], "Al8": [3.72, 10.26, 3.5], "Al9": [9.7, 6.68, 6.04], "Al10": [6.31, 9.16, 2.06], "Al11": [3.95, 3.42, 10.56], "Al12": [9.69, 4.06, 1.84], "Al13": [10.24, 7.91, 8.89], "Al14": [7.59, 6.3, 1.47], "Al15": [4.96, 1.39, 8.42], "Al16": [0.6, 8.87, 3.81], "Al17": [2.54, 2.82, 7.79], "Al18": [7.03, 5.8, 5.54], "Al19": [2.71, 5.88, 8.88], "Al20": [3.35, 7.82, 2.44], "Al21": [9.65, 8.5, 0.91], "Al22": [8.26, 8.24, 3.76], "Al23": [1.1, 8.61, 6.72], "Al24": [0.82, 0.79, 4.53], "Al25": [1.73, 5.48, 1.15], "Al26": [1.81, 6.0, 4.28], "Al27": [3.59, 10.35, 6.35], "Al28": [10.05, 3.88, 5.13], "Hf29": [7.59, 8.49, 7.12], "Hf30": [4.67, 6.72, 10.85], "Hf31": [1.92, 1.95, 1.38], "Hf32": [9.55, 1.03, 7.12], "Hf33": [7.17, 3.52, 10.49], "Hf34": [4.58, 7.74, 7.24], "Hf35": [7.5, 0.05, 9.79], "Hf36": [8.48, 0.85, 2.29], "Hf37": [7.74, 6.49, 9.3], "Hf38": [5.11, 1.92, 2.23], "Hf39": [4.42, 10.18, 0.06], "Hf40": [10.28, 4.29, 8.42], "Hf41": [7.05, 3.12, 7.06], "Hf42": [6.4, 0.3, 5.38], "O43": [5.92, 7.19, 5.9], "O44": [7.96, 4.56, 1.71], "O45": [9.86, 8.2, 7.03], "O46": [2.31, 8.97, 3.36], "O47": [3.54, 5.99, 7.27], "O48": [9.78, 6.16, 9.02], "O49": [5.51, 3.45, 0.78], "O50": [1.46, 7.47, 8.39], "O51": [1.8, 4.37, 8.51], "O52": [10.19, 2.38, 1.48], "O53": [0.83, 7.2, 5.14], "O54": [5.82, 8.59, 0.39], "O55": [3.98, 3.45, 3.28], "O56": [5.61, 10.54, 9.31], "O57": [8.08, 6.46, 7.06], "O58": [5.83, 0.27, 1.38], "O59": [9.23, 0.88, 9.25], "O60": [10.29, 5.06, 6.48], "O61": [0.83, 10.07, 7.77], "O62": [8.57, 6.69, 4.64], "O63": [2.51, 3.87, 0.84], "O64": [0.13, 5.12, 1.5], "O65": [9.0, 2.91, 7.6], "O66": [7.3, 4.57, 8.74], "O67": [1.02, 1.2, 10.51], "O68": [7.99, 1.82, 0.42], "O69": [9.35, 3.62, 10.21], "O70": [10.23, 0.31, 3.19], "O71": [5.78, 4.56, 6.37], "O72": [2.15, 6.3, 10.61], "O73": [7.14, 7.6, 2.54], "O74": [0.38, 8.28, 10.57], "O75": [5.58, 1.7, 6.75], "O76": [7.02, 2.29, 3.01], "O77": [7.91, 10.47, 7.52], "O78": [7.94, 1.5, 5.73], "O79": [4.77, 8.89, 3.0], "O80": [2.9, 8.75, 6.54], "O81": [3.98, 2.82, 8.86], "O82": [4.47, 6.33, 1.99], "O83": [0.94, 2.09, 8.15], "O84": [2.09, 6.49, 2.61], "O85": [7.81, 9.14, 5.25], "O86": [3.59, 5.64, 4.64], "O87": [0.47, 9.8, 5.34], "O88": [3.74, 1.65, 11.16], "O89": [6.23, 7.64, 8.49], "O90": [0.09, 1.95, 5.62], "O91": [8.02, 4.15, 5.43], "O92": [2.73, 9.84, 9.73], "O93": [4.16, 5.06, 9.86], "O94": [9.83, 8.37, 2.75], "O95": [8.5, 8.55, 9.11], "O96": [3.12, 0.86, 7.83], "O97": [5.28, 9.72, 6.41], "O98": [4.96, 0.77, 4.01], "O99": [6.61, 2.11, 9.07], "O100": [3.21, 0.46, 2.07], "O101": [6.57, 5.88, 0.04], "O102": [3.09, 3.32, 6.12], "O103": [1.64, 2.03, 3.42], "O104": [3.3, 8.44, 0.77], "O105": [1.22, 4.37, 4.44], "O106": [2.6, 0.41, 5.05], "O107": [7.59, 10.04, 3.11], "O108": [8.67, 7.14, 0.4], "O109": [3.78, 7.56, 9.22], "O110": [6.33, 5.11, 3.8], "O111": [9.38, 3.67, 3.52], "F112": [8.76, 10.03, 0.68]}}, "gap_in_hse06_ev": 5.73, "gap_in_r2scan_ev": 4.53, "levels": [{"charges": "+1/0", "above_valence_edge_in_hse06_ev": 5.04, "below_conduction_edge_in_hse06_ev": 0.69, "above_valence_edge_in_r2scan_ev": 4.15, "notes_on_hse06": ["Here the spin changes on the atoms beside the F, and hardly on the F itself."]}, {"charges": "0/−1", "above_valence_edge_in_hse06_ev": 5.38, "below_conduction_edge_in_hse06_ev": 0.35, "above_valence_edge_in_r2scan_ev": 4.62, "notes_on_hse06": ["Here the spin changes on the atoms beside the F, and hardly on the F itself."]}], "vertical_levels": [{"from_charge": "0", "to_charge": "+1", "above_valence_edge_in_hse06_ev": 3.48, "below_conduction_edge_in_hse06_ev": 2.25}], "u_by_charge_in_hse06_ev": {"0": 0.34}, "states_in_hse06": [{"charge": "+1", "unpaired_electrons": 0, "lowest_of_the_charges_tried_at_fermi_levels": "below 5.04 eV", "formation_energy_in_hse06_ev": -3.41, "formation_energy_in_r2scan_ev": -2.51, "correction_included_in_hse06_ev": 0.13, "bonds_of_the_added_F": "Hf at 2.09, Hf at 2.20 Å", "other_minima": [{"uncorrected_energy_over_this_in_hse06_ev": 0.28, "unpaired_electrons": 0}], "unpaired_electrons_tried_in_either_method": [0], "starts": {"HSE06": 2, "r²SCAN": 9}, "largest_force_ev_per_angstrom": 0.019, "relaxed_positions_of_atoms_that_moved_over_0.15_angstrom": {"Al12": [9.69, 4.23, 1.61], "Al14": [7.37, 6.29, 1.46], "Al16": [0.6, 9.01, 3.61], "Al21": [10.06, 7.52, 1.08], "Hf29": [7.66, 8.4, 6.99], "Hf35": [7.48, 0.03, 9.64], "Hf42": [6.34, 0.35, 5.52], "O53": [0.91, 7.1, 5.33], "O64": [0.11, 5.48, 1.36], "O74": [0.37, 8.06, 10.7], "O94": [9.92, 8.23, 2.75], "O107": [7.77, 9.93, 2.88], "O108": [8.53, 7.08, 0.42], "O111": [9.46, 4.0, 3.38], "F112": [8.8, 10.09, 0.5]}}, {"charge": "0", "unpaired_electrons": 1, "carriers": "on or beside the defect", "lowest_of_the_charges_tried_at_fermi_levels": "above 5.04 eV and below 5.38 eV", "formation_energy_in_hse06_ev": 1.63, "formation_energy_in_r2scan_ev": 1.64, "bonds_of_the_added_F": "Hf at 2.10, Hf at 2.18 Å", "atoms_with_most_spin": [{"atom": "Hf36", "spin": 0.5, "from_the_added_atom_angstrom": 2.2, "bonds": "O at 2.06, O at 2.07, O at 2.17, F at 2.18, O at 2.27, O at 2.43 Å"}, {"atom": "Al6", "spin": 0.14, "from_the_added_atom_angstrom": 3.2, "bonds": "O at 1.79, O at 1.80, O at 1.84, O at 1.87, O at 1.93 Å"}], "other_minima": [{"uncorrected_energy_over_this_in_hse06_ev": 0.28, "unpaired_electrons": 1}], "unpaired_electrons_tried_in_either_method": [1], "starts": {"HSE06": 2, "r²SCAN": 18}, "largest_force_ev_per_angstrom": 0.018, "relaxed_positions_of_atoms_that_moved_over_0.15_angstrom": {"Al12": [9.7, 4.26, 1.61], "Al14": [7.38, 6.3, 1.43], "Al16": [0.65, 8.96, 3.69], "Al21": [10.06, 7.54, 1.08], "Hf29": [7.66, 8.42, 6.99], "Hf35": [7.45, 0.06, 9.65], "Hf36": [8.66, 0.83, 2.15], "Hf38": [5.26, 1.97, 2.26], "O52": [10.24, 2.57, 1.51], "O53": [0.9, 7.12, 5.29], "O64": [0.12, 5.5, 1.34], "O70": [10.42, 0.31, 3.09], "O74": [0.36, 8.08, 10.69], "O76": [7.16, 2.34, 2.95], "O94": [9.94, 8.24, 2.75], "O100": [3.08, 0.33, 2.05], "O107": [7.78, 9.93, 2.88], "O111": [9.48, 4.09, 3.39], "F112": [8.47, 9.96, 0.47]}}, {"charge": "−1", "unpaired_electrons": 0, "carriers": "on or beside the defect", "lowest_of_the_charges_tried_at_fermi_levels": "above 5.38 eV", "formation_energy_in_hse06_ev": 7.01, "formation_energy_in_r2scan_ev": 6.26, "correction_included_in_hse06_ev": 0.17, "bonds_of_the_added_F": "Al at 2.03, Hf at 2.04 Å", "shortest_new_or_shortened_unbridged_contacts_between_the_films_cations": ["Al21–Hf36 at 2.91 Å"], "other_minima": [{"uncorrected_energy_over_this_in_hse06_ev": -0.01, "unpaired_electrons": 2, "carriers": "some trapped elsewhere in the film"}, {"uncorrected_energy_over_this_in_hse06_ev": 0.23, "unpaired_electrons": 0}], "unpaired_electrons_tried_in_either_method": [0, 2], "starts": {"HSE06": 3, "r²SCAN": 28}, "largest_force_ev_per_angstrom": 0.02, "relaxed_positions_of_atoms_that_moved_over_0.15_angstrom": {"Al21": [9.62, 8.83, 0.88], "Hf29": [7.61, 8.41, 6.97], "Hf35": [7.38, 0.1, 9.59], "Hf36": [8.78, 0.79, 2.31], "O46": [2.39, 8.87, 3.48], "O58": [5.64, 0.26, 1.44], "O70": [10.47, 0.3, 3.23], "O77": [7.79, 10.44, 7.41], "O85": [7.73, 9.23, 5.14], "O95": [8.51, 8.52, 8.94], "O100": [3.02, 0.34, 2.06], "O107": [7.74, 10.0, 2.88], "O108": [8.72, 7.29, 0.37], "F112": [7.88, 9.65, 0.26]}}]}